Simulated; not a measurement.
{"formula": "CaNbO4", "space_group": "P-1", "property": "Seebeck coefficient against doping and temperature", "of": {"carriers": "holes"}, "method": {"name": "Boltzmann equation at a constant relaxation time, on HSE06's bands with spin–orbit coupling, as our own script fitted them to its levels and r²SCAN's", "program": "The DFT code and BoltzTraP2 26.3.1", "known_error": "In our only tests with gaps over 1 eV in r²SCAN, on three oxides and TiCoSb, whose gaps reach 2.2 eV, it fell short of all 14 measured coefficients, typically by a third."}, "notes": ["BoltzTraP2 interpolated the bands from 354 k-points that symmetry leaves distinct, and misses further points near the edges by about 1 meV.", "Each mass is that of one parabolic band with as many holes and the same conductivity or Seebeck coefficient.", "While one sign of carrier conducts, the coefficient depends on how the relaxation time changes with energy, and not on its length. The second set of values has scattering in proportion to the density of states, which in doped crystals missed measurements by more, nearly always falling short, and sometimes had the wrong sign.", "The highest power factor is sought among the dopings of 10¹⁷ to 10²¹ per cm³ that give the coefficient the carriers' own sign, and leave the Fermi level within 0.5 eV of the gap.", "Doping only moves the Fermi level in the static crystal's bands, which is crude at 10²¹ per cm³. Phonon drag and polarons are left out, and whether the crystal can be so doped or so heated isn't calculated.", "The remaining notes are on the crystal's structure and ground state.", "In a wide-gap oxide of Ti, V, Nb, Ta, Mo or W, the gap in r²SCAN is typically 0 to 15% below the measured edge of absorption, by our tests."], "caution": "Some of these results are doubtful; see the notes after them.", "values": {"net_doping_per_cm3": [1e+18, 1e+19, 1e+20, 1e+21], "seebeck_coefficient_microvolt_per_K": {"300 K": [768, 570, 371, 171], "600 K": [793, 595, 396, 192], "900 K": [800, 602, 403, 198]}, "seebeck_coefficient_with_scattering_by_density_of_states_microvolt_per_K": {"300 K": [740, 541, 344, 152], "600 K": [785, 587, 388, 187], "900 K": [798, 600, 401, 197]}, "seebeck_coefficient_by_axis_microvolt_per_K": {"best conducting": {"300 K": [769, 570, 372, 170], "600 K": [791, 593, 394, 189], "900 K": [798, 600, 401, 196]}, "second": {"300 K": [751, 553, 356, 167], "600 K": [805, 607, 408, 209], "900 K": [815, 616, 417, 215]}, "third": {"300 K": [822, 624, 425, 222], "600 K": [820, 622, 423, 217], "900 K": [817, 619, 420, 215]}}, "conductivity_over_relaxation_time_1e18_per_ohm_m_s": {"300 K": [0.0048, 0.048, 0.47, 4.3], "600 K": [0.0029, 0.029, 0.29, 2.6], "900 K": [0.002, 0.02, 0.2, 1.9]}, "conductivity_over_relaxation_time_by_axis_1e18_per_ohm_m_s": {"best conducting": {"300 K": [0.013, 0.13, 1.3, 12], "600 K": [0.0077, 0.077, 0.77, 7.0], "900 K": [0.0054, 0.053, 0.53, 4.9]}, "second": {"300 K": [0.0013, 0.013, 0.13, 1.1], "600 K": [0.00082, 0.0082, 0.081, 0.75], "900 K": [0.00061, 0.0061, 0.061, 0.57]}, "third": {"300 K": [0.00022, 0.0022, 0.022, 0.23], "600 K": [0.00019, 0.0019, 0.018, 0.18], "900 K": [0.00014, 0.0014, 0.014, 0.14]}}, "fermi_level_below_the_valence_band_top_eV": {"300 K": [-0.18, -0.12, -0.06, 0.0], "600 K": [-0.41, -0.29, -0.17, -0.05], "900 K": [-0.65, -0.47, -0.29, -0.1]}, "conductivity_mass_in_electron_masses": {"300 K": [5.9, 5.9, 6.0, 6.6], "600 K": [9.7, 9.7, 9.8, 11], "900 K": [14, 14, 14, 15]}, "seebeck_mass_in_electron_masses": {"300 K": [8.4, 8.4, 8.3, 7.4], "600 K": [5.1, 5.1, 5.0, 4.5], "900 K": [3.6, 3.6, 3.5, 3.2]}, "highest_power_factor_over_relaxation_time_1e10_W_per_m_K2_s": {"300 K": 13, "600 K": 9.8, "900 K": 7.3}, "doping_at_that_power_factor_per_cm3": {"300 K": 8e+20, "600 K": 9e+20, "900 K": 9e+20}, "seebeck_coefficient_at_that_power_factor_microvolt_per_K": {"300 K": 191, "600 K": 202, "900 K": 205}, "gap_of_these_bands_eV": 4.7}, "structure": {"cell": {"a": 5.289, "b": 5.408, "c": 6.408, "alpha": 70.84, "beta": 78.31, "gamma": 83.44}, "sites": [["Ca", "2i", 0.2029, 0.4249, 0.235], ["Nb", "2i", 0.2723, 0.0827, 0.8496], ["O", "2i", 0.0158, 0.8058, 0.9269], ["O", "2i", 0.1766, 0.3476, 0.6175], ["O", "2i", 0.4873, 0.0544, 0.3848], ["O", "2i", 0.4966, 0.7532, 0.041]], "relaxed_in": "r²SCAN", "starting_structure": "a calculated one from the Alexandria database"}, "ground_state": {"method": "r²SCAN", "program": "dft", "energy_above_hull_meV_per_atom": 67, "magnetic_order": "none"}, "notes_on_the_results": {"notes": ["The holes are so heavy that they may hop rather than move in bands, which the calculation assumes.", "The bands are r²SCAN's, corrected by a fit to HSE06's own levels at 53 k-points. Near the edges the fit misses a point that is left out of it by about 4 meV, on average.", "The bands have a gap of 4.70 eV, against a gap of 3.53 eV in r²SCAN with spin–orbit coupling.", "Within 0.3 eV of their top, the valence bands have maxima at the zone-boundary point k = (0, 0.5, 0) (one valley). Here k is in the reciprocal axes of the conventional cell. Valleys with a barrier of under 15 meV between them count as one.", "The values without an axis are for grains of all orientations side by side. In so low a symmetry the axes are the conductivity's principal ones, which are found anew at each doping and temperature. It can conduct under 5% as well along the third as it does at best, so the coefficient there is of little use."]}, "run_times": {"this_property": ["r²SCAN+SOC single point with band energies, 6 runs (12 atoms, 60 k-points): from 10 s (bands at 14 k-points) to 31 s (bands at 122 k-points) on 16 vCPUs (AMD EPYC), summing to 2.1 min.", "Gaussian-process model of a hybrid's correction to the bands, 3 runs: 2 to 3 s each on 4 vCPUs (AMD EPYC), summing to 8 s.", "HSE06+SOC single point with band energies, 2 runs (12 atoms, 24 k-points, light settings): 59 s (bands at 17 k-points) and 82 s (bands at 22 k-points) on 16 vCPUs (AMD EPYC).", "BoltzTraP2, band interpolation and Boltzmann transport (12 atoms, 9 bands, 354 irreducible k-points): 5 s on 4 vCPUs (AMD EPYC).", "BoltzTraP2, band interpolation and search for valleys (12 atoms, 9 bands, 354 irreducible k-points): 2 s on 4 vCPUs (AMD EPYC).", "Together these used 72 vCPU-minutes."]}}